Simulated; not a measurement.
{"formula": "LaRu4P12", "space_group": "Im-3", "property": "relaxed structure and ground state", "method": {"name": "rVV10", "program": "VASP 6.6.1", "in_general": "The crystal is relaxed with density functional theory in VASP, a plane-wave PAW code, using rVV10, a nonlocal van der Waals functional, with spin. DFT starts from a learned potential's guess (PET-MAD or PET-OMat) where that lies near the starting structure, and from the starting structure too where the guess goes far. A few collinear magnetic orders are tried wherever a moment survives, and the relaxation keeps the starting symmetry unless such an order lowers it. All this is at 0 K, for perfectly ordered crystals, without zero-point energy, spin–orbit coupling or a Hubbard U. VASP gives the energies, forces and stresses, and our own optimiser moves the atoms and the cell, with the stress corrected for the finite cutoff."}, "structure": {"cell": {"a": 8.195}, "sites": [["La", "2a", 0, 0, 0], ["Ru", "8c", 0.25, 0.25, 0.25], ["P", "24g", 0, 0.1431, 0.3579]], "relaxed_in": "rVV10", "starting_structure": "a calculated one from the Materials Project", "before_relaxation": {"space_group": "Im-3", "cell": {"a": 8.08}, "sites": [["La", "2a", 0, 0, 0], ["Ru", "8c", 0.25, 0.25, 0.25], ["P", "24g", 0, 0.1437, 0.3586]]}}, "values": {"volume_Å3_per_atom": 16.18, "density_g_per_cm3": 5.52, "formation_energy_eV_per_atom": -0.628, "band_gap_eV": 0.0, "magnetic_order": "none"}, "notes_on_the_results": {"notes": ["Relaxed LaRu₄P₁₂: space group Im-3, 17 atoms in the primitive cell, 16.18 Å³ per atom, 5.52 g/cm³", "Neighbours: La has 12 P at 3.16 Å and 8 Ru at 3.55 Å. Ru has 6 P at 2.40 Å and 2 La at 3.55 Å [RuP₆ octahedron, angles 82 to 98°]. P has 2 P at 2.33 and 2.35 Å, 2 Ru at 2.40 Å and 1 La at 3.16 Å.", "Formation energy: −0.628 eV per atom, from double hcp La (space group P6_3/mmc), hcp Ru (space group P6_3/mmc) and black P (space group Cmce; measured enthalpies usually start from red P or else from white P, which lies higher).", "Magnetism: no moments survive from a start with parallel spins.", "Band gap (rVV10): none, so it is a metal. The density of states at the Fermi level, averaged over about 0.1 eV, is 0.29 per eV per atom."]}, "run_times": {"this_calculation": ["VASP, rVV10 single point, 2 runs (17 atoms): 94 s (6×6×6 k-mesh) and 2.0 min (3×3×3 k-mesh, spin-polarised, light settings) on 32 vCPUs (AMD EPYC).", "The learned potential PET-OMat, finite-difference Hessian to precondition DFT's relaxation (17 atoms): 8 s on 4 vCPUs (AMD EPYC).", "VASP, rVV10 relaxation (17 atoms, 5×5×5 k-mesh, 3 steps): 2.6 min on 32 vCPUs (AMD EPYC).", "VASP, rVV10 single point with band energies (17 atoms, 6×6×6 k-mesh, bands at 35 k-points): 2.3 min on 32 vCPUs (AMD EPYC).", "Together these used 4.6 vCPU-hours."]}}